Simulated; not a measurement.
{"formula": "Ca(SCN)2", "space_group": "C2/c", "property": "point defect", "of": {"defect": "P on S's site"}, "method": {"name": "HSE06 supercell at one k-point, with the atoms held where r²SCAN left them after a search in PBEsol, and corrected for its size", "program": "VASP 6.6.1, with our DFT code for the band gap and the permittivities, and pydefect 0.10.1 for the correction"}, "notes": ["Charges from +3 to −1 were calculated, in a supercell of 56 atoms whose images lie 10.1 Å apart. There, at one mean-value k-point, away from Γ, VASP relaxed 19 defect structures with PBEsol, and then, with r²SCAN, the best at each charge that the defect held. A relaxation stops, often at its first step in the second functional, once it is predicted to gain under 4 meV more in the first or 8 meV in the second, and that gain is counted. One that runs out of steps may have up to 50 meV left. The size correction (after Kumagai and Oba) uses a static permittivity of 5.7 to 8.6 by axis.", "Only the nearest neighbours are listed, so longer bonds may be left out.", "The remaining notes are on the crystal's structure and ground state.", "The gap in r²SCAN is typically 20 to 30% too narrow, by our tests."], "caution": "Some of these results are doubtful; see the notes after them.", "values": {"host_band_gap_eV": 4.6, "stable_charges": [3, 2, 1, 0, -1], "transition_levels": [{"charges": "+3/+2", "above_valence_band_eV": 0.25, "below_conduction_band_eV": 4.35}, {"charges": "+2/+1", "above_valence_band_eV": 0.36, "below_conduction_band_eV": 4.24}, {"charges": "+1/0", "above_valence_band_eV": 1.31, "below_conduction_band_eV": 3.29}, {"charges": "0/-1", "above_valence_band_eV": 2.22, "below_conduction_band_eV": 2.38}]}, "structure": {"cell": {"a": 9.754, "b": 6.404, "c": 7.761, "beta": 90.29}, "sites": [["Ca", "4e", 0, 0.0883, 0.25], ["C", "8f", 0.1162, 0.3599, 0.8979], ["N", "8f", 0.0566, 0.2128, 0.95], ["S", "8f", 0.2006, 0.4426, 0.3233]], "relaxed_in": "r²SCAN", "starting_structure": "a measured one from the Crystallography Open Database"}, "ground_state": {"method": "r²SCAN", "program": "our DFT code", "energy_above_hull_meV_per_atom": 193, "magnetic_order": "none"}, "notes_on_the_results": {"notes": ["VASP then ran HSE06 on five of the defect's structures and on the perfect cell, with the atoms held. Those are the states that were stable in r²SCAN or might become so, and the hybrid hasn't tested any other charge. The valence-band top is the perfect cell's highest level, moved by r²SCAN's step from its k-point to the true top, and the gap of 4.6 eV is HSE06's by our DFT code.", "As the Fermi level rises through the gap, the defect's charge goes from +3 to +2, then +1, then 0, then −1. (+3/+2) lies 0.25 eV above the valence-band top and 4.35 eV below the conduction-band bottom. (+2/+1) lies 0.36 eV above the valence-band top and 4.24 eV below the conduction-band bottom. (+1/0) lies 1.31 eV above the valence-band top and 3.29 eV below the conduction-band bottom. (0/−1) lies 2.22 eV above the valence-band top and 2.38 eV below the conduction-band bottom.", "Counting from the valence-band top, the study from r²SCAN's energies, in the same gap, has (+2/+1) at 0.36 eV; (+1/0) at 1.10 eV; (0/−1) at 2.16 eV.", "At a charge of −1, it has 1 C at 1.66 Å, where S had 1 C at 1.62 Å. At a charge of 0, with one unpaired electron and 59% of the atoms' spin on one P, it has 1 C at 1.69 Å, where S had 1 C at 1.62 Å. At a charge of +1, it has 1 C at 1.72 Å and 1 N at 1.81 Å, where S had 1 C at 1.62 Å, and lies 1.1 Å off the site, and one N atom has moved 0.7 Å towards the defect's site. At a charge of +2, with one unpaired electron and 45% of the atoms' spin on one P, it has 1 N at 1.76 Å and 1 C at 1.77 Å, where S had 1 C at 1.62 Å, and lies 1.2 Å off the site. At a charge of +3, it has 1 N at 1.75 Å, 1 C at 1.83 Å and 1 S at 2.32 Å, where S had 1 C at 1.62 Å, and lies 1.5 Å off the site, and one N atom has moved 0.9 Å towards the defect's site.", "At a charge of +3, HSE06 leaves a force of 0.7 eV/Å, net of any in the perfect cell, on an atom, so that state might gain up to some tenths of an eV by relaxing.", "At a charge of +3 at least one starting structure didn't settle, or rearranged the whole cell, and is left out. That near the valence-band top, and at so high a charge, (+3/+2) may not lie in the gap at all, given the error of the correction for the cell's size.", "The charge +2 is stable by only 0.05 eV, which is within this method's error, so it may not be stable at all. In the study in r²SCAN, the last hole at a charge of +3 and +2 is bound hardly more deeply, if at all, than one that traps itself in the perfect crystal, which gains 0.23 eV with its self-interaction avoided. So it may belong or pass to the host, and those charges may not be stable. HSE06 often makes so wide a gap too narrow, by a few tenths of an eV or, in the widest, by over 2 eV, so levels may lie further from one edge or both than is given, and one just inside the true gap may be missed."], "on_the_method": {"known_error": "Only two deep acceptors' levels were checked, which were 0.06 and 0.13 eV deeper than measured."}}, "run_times": {"this_property": ["Our DFT code, r²SCAN single point (14 atoms, 48 k-points): 9 s on 4 vCPUs (Intel Xeon Platinum 8488C).", "Our DFT code, HSE06 single point with band energies (14 atoms, 24 k-points, bands at 7 k-points): 73 s on 16 vCPUs (AMD EPYC).", "Our DFT code, r²SCAN single point with band energies (14 atoms, 75 k-points, bands at 4 k-points): 12 s on 4 vCPUs (AMD EPYC).", "Our DFT code, r²SCAN DFPT Γ-point phonons, permittivity and Born charges with their ground state (14 atoms, 48 k-points, further k-points of its own for the field's response): 26 s on 16 vCPUs (AMD EPYC).", "pydefect, finite-size charge corrections, 24 runs: 2 to 4 s each on 4 vCPUs, summing to 61 s.", "Its runs, timed or not, include those on the perfect crystal, and the semilocal search for the defect's structures."]}}